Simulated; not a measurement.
{"formula": "CuC4N2H4Cl2", "space_group": "C2/m", "property": "refractive index and optical absorption", "method": {"name": "r²SCAN+rVV10 by independent particles, moved to HSE06's gap, without excitons, local fields, phonons or spin–orbit coupling", "program": "dft", "known_error": "We have no test on magnets, and in our tests on 54 other crystals with direct gaps over 1.2 eV, it missed the refractive index measured below the gap by 3% on average."}, "notes": ["The onsets share the error of HSE06's gap. In our tests on 44 magnetic insulators of 3d metals, HSE06 missed the measured gap, mostly an edge of absorption, by 0.7 eV on average, and was usually too wide.", "The remaining notes are on the crystal's structure and ground state.", "r²SCAN binds monovalent Cu in halides too weakly against divalent Cu and the metal, by 0.3 to 0.5 eV for each Cu atom in our tests against measurement. So it makes the real CuCl, CuBr and CuI unstable, and halides with less Cu too stable.", "Without a U, the gap in r²SCAN+rVV10 of a compound with moments on an open d shell can be several times too narrow.", "r²SCAN+rVV10 can choose the wrong magnetic order, or give one to a crystal that really has none."], "caution": "Some of these results are doubtful; see the notes after them.", "structure": {"cell": {"a": 11.844, "b": 6.785, "c": 3.653, "beta": 96.85}, "sites": [["Cu", "2a", 0, 0, 0], ["C", "8j", 0.0922, 0.3979, 0.9353], ["N", "4g", 0, 0.2964, 0], ["H", "8j", 0.1664, 0.316, 0.8782], ["Cl", "4i", 0.1523, 0, 0.4487]], "relaxed_in": "r²SCAN+rVV10", "starting_structure": "a measured one from the Crystallography Open Database"}, "values": {"refractive_index_at_long_wavelengths": 1.89, "electronic_permittivity": 3.59, "refractive_index_at_589_nm": 1.95, "refractive_index_at_589_nm_by_polarisation": {"at 4° from c": 1.79, "along b": 2.02, "nearly perpendicular to the bc plane": 2.04}, "birefringence_at_long_wavelengths": 0.226, "birefringence_at_589_nm": 0.254, "abbe_number": 19, "onset_of_direct_absorption_at_1_per_μm_eV": 3.25, "onset_above_band_gap_eV": 0.08, "onset_of_direct_absorption_at_10_per_μm_eV": 3.32, "direct_absorption_at_589_nm_per_μm": 0, "efficiency_of_an_ideal_solar_cell_0.5_μm_thick_by_direct_absorption_percent": 2.2}, "ground_state": {"method": "r²SCAN+rVV10", "program": "dft", "energy_above_hull_meV_per_atom": 218, "magnetic_order": "antiferromagnetic"}, "notes_on_the_results": {"notes": ["Every transition is moved up by 1.77 eV, which makes the least direct gap 3.25 eV, as in HSE06. The band gap in HSE06 is 3.17 eV, and without phonons nothing is absorbed between the two.", "The transition across r²SCAN+rVV10's least direct gap is forbidden or nearly so: its Kane energy 2|p|²/m is under 0.01 eV. The first transition at that point whose mean Kane energy is 1 eV or more lies 2.43 eV higher. But absorption is strong just above that gap, so the transition across the least direct gap doesn't describe the edge.", "The polarisations' onsets lie close together: their spread, from where one reaches 1 per μm to where all do, is 0.03 eV.", "Up to 10 eV, the mean ε₂, smoothed, has 6 peaks, of which the lowest in energy and the most prominent are 0.82 at 3.4 eV, 3.1 at 5.1 eV, 5.5 at 6.1 eV and 4.1 at 9.7 eV.", "Sunlight (AM1.5G) offers 1.2 mA/cm² above the band gap of 3.17 eV, of which a film 500 nm thick on a mirror, with no reflection at its front, absorbs 0.8 by direct transitions. With only the radiative loss of a perfect absorber with that gap, a film's efficiency would be 2.2%. That is as uncertain as the absorption near the edge.", "The shift exceeds the gap that it corrects, so the strength of the absorption near the edge is uncertain. Where that absorption is strong, the index is uncertain too, even at long wavelengths. In a magnet one shift for all transitions is crude, and those within an ion's own shell, which colour many such crystals, are missing. Local fields would lower the index and the absorption most for light polarised perpendicular to its layers. In our tests on four layered semiconductors, that index less the one within the layers was 0.2 to 0.6 too high, so a large birefringence may be half the real one, and a small one many times too small or of the wrong sign."]}, "run_times": {"this_property": ["HSE06 single point with band energies (26 atoms, 3×3×3 k-mesh, bands at 10 k-points, spin-polarised): 39 s on 16 vCPUs (AMD EPYC).", "r²SCAN+rVV10 single point with independent-particle optics, 2 runs (26 atoms, 144 k-points, spin-polarised): 47 s (1 k-point for the optics, 33 empty bands) and 10 min (68 empty bands) on 16 vCPUs (AMD EPYC).", "Together these used 3.0 vCPU-hours."]}}